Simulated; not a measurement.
{"formula": "Mg2Ag5Zn", "space_group": "Pbam", "property": "relaxed structure and formation energy", "method": {"name": "r²SCAN", "program": "dft", "known_error": "On alloys and other crystals with few anions or none in our tests, it missed measured formation enthalpies by 0.05 eV per atom and volumes by 1.5% on average. Its competing phases and elements may have used any of our builds. Put on one zero, their energies agreed within 0.13 meV per atom in nine of ten, but about one magnetic run in fifty ended in another state."}, "notes": ["A learned potential took the relaxation's first steps, and DFT finished it. No distortion of lower symmetry was looked for, except any that an order of spins or orbitals brings, so the crystal may be unstable against one.", "The hull is built from a list of measured and predicted phases of these elements, in the same method. Most of those were relaxed by a learned potential and then loosely by DFT, which in a few left the potential's cell as it was.", "In our tests the cohesive energies of 22 transition metals missed by 0.4 eV per atom on average, and a compound carries its elements' errors in proportion.", "The states at the Fermi level are averaged over about 0.1 eV.", "A label such as Ag1 counts that element's sites, in the structure's order.", "The formation energy is relative to hcp Mg, fcc Ag and hcp Zn.", "Our list of phases has no other structure of this formula, so none was compared."], "values": {"formation_energy_eV_per_atom": -0.123, "energy_above_hull_meV_per_atom": 11, "cohesive_energy_eV_per_atom": 2.53, "band_gap_eV": 0.0, "states_at_fermi_level_per_eV_per_atom": 0.26, "unenhanced_sommerfeld_coefficient_mJ_per_K2_per_mol_of_atoms": 0.62, "density_g_per_cm3": 7.94, "volume_Å3_per_atom": 17.09, "magnetic_order": "none", "dimensions_of_bonding": 3, "is_polar": false, "nearest_neighbours_Å": {"Ag–Zn": 2.77, "Mg–Ag": 2.84}, "neighbours": {"Mg": "10 Ag at 2.84 to 2.91 Å and 2 Zn at 3.02 Å [cuboctahedron]", "Ag1": "4 Mg at 2.85 Å, 2 Zn at 2.88 Å and 6 Ag (2 at 2.92 and 4 at 2.95 Å) [cuboctahedron]", "Ag2": "2 Zn at 2.77 Å, 4 Mg at 2.84 to 2.90 Å and 6 Ag (2 at 2.93, 2 at 2.95 and 2 at 2.98 Å) [cuboctahedron]", "Ag3": "1 Zn at 2.81 Å, 4 Mg (2 at 2.84 and 2 at 2.91 Å) and 7 Ag at 2.88 to 2.98 Å [cuboctahedron]", "Zn": "8 Ag (4 at 2.77, 2 at 2.81 and 2 at 2.88 Å) and 4 Mg at 3.02 Å [cuboctahedron]"}, "shortest_distances_of_other_pairs_Å": {"Mg–Mg": 3.91}, "lowest_mixture_of_other_formulas": [{"formula": "MgAg3", "space_group": "Cmcm", "share_of_atoms": 0.755, "formation_energy_eV_per_atom": -0.13, "structure_is_by_analogy": true}, {"formula": "Mg2AgZn3", "space_group": "R-3m", "share_of_atoms": 0.184, "formation_energy_eV_per_atom": -0.176, "structure_is_from": "Alexandria"}, {"formula": "Ag6Zn7", "space_group": "R-3m", "share_of_atoms": 0.061, "formation_energy_eV_per_atom": -0.052, "structure_is_from": "Alexandria"}], "energy_above_that_mixture_meV_per_atom": 11}, "structure": {"cell": {"a": 5.751, "b": 11.449, "c": 4.152}, "sites": [["Mg", "4g", 0.2201, 0.1304, 0], ["Ag", "2b", 0, 0, 0.5], ["Ag", "4g", 0.2192, 0.3838, 0], ["Ag", "4h", 0.032, 0.7453, 0.5], ["Zn", "2d", 0, 0.5, 0.5]], "relaxed_in": "r²SCAN", "before_relaxation": {"source": "a calculated one from the Alexandria database", "space_group": "Pbam", "cell": {"a": 5.739, "b": 11.507, "c": 4.269}, "sites": [["Mg", "4g", 0.2113, 0.1321, 0], ["Ag", "2b", 0, 0, 0.5], ["Ag", "4g", 0.2121, 0.3853, 0], ["Ag", "4h", 0.0402, 0.7452, 0.5], ["Zn", "2d", 0, 0.5, 0.5]]}}, "notes_on_the_results": {"notes": ["The relaxed crystal is itself among the listed phases, one from Alexandria.", "No lower state came from starting with parallel spins."]}, "run_times": {"relaxation_and_ground_state": ["The learned potential PET-MAD, first guess at the structure, which DFT may not use (16 atoms): 15 s on 4 vCPUs (AMD EPYC).", "r²SCAN single point, 2 runs (16 atoms): 21 s (126 k-points, light settings) and 23 s (32 k-points, spin-polarised) on 4 vCPUs (AMD EPYC).", "r²SCAN single point, 3 runs (16 atoms): from 7 s (126 k-points, spin-polarised, light settings) to 12 s (288 k-points) on 16 vCPUs, summing to 30 s.", "r²SCAN relaxation, 2 runs (16 atoms, 9 steps): 31 s (140 k-points) and 35 s (288 k-points) on 16 vCPUs.", "r²SCAN single point with band energies (16 atoms, 180 k-points, bands at 156 k-points): 22 s on 16 vCPUs (AMD EPYC).", "Together these used 35 vCPU-minutes."]}}